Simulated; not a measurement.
{"formula": "HfP2O6F2", "space_group": "P-3m1", "property": "electric field gradients and quadrupole couplings", "method": {"name": "r²SCAN+rVV10", "program": "dft", "known_error": "In our tests on 74 crystals, 83 quadrupole couplings of various elements lay typically 10% from the measured ones, and within 25% four times in five, though small ones can be far off."}, "notes": ["The gradients are for atoms at rest. Vzz is the tensor's principal value of largest size. A coupling is the size of eQVzz/h, for the isotope's tabulated quadrupole moment Q (Stone, IAEA, INDC(NDS)-0833, 2021).", "Spin–orbit coupling is left out, which can move the gradients at and beside Hf. In our tests it moved some heavy elements' by next to nothing, and Bi's in Bi₂Se₃ by over half.", "The remaining notes are on the crystal's structure and ground state.", "The gap in r²SCAN+rVV10 is typically 20 to 30% too narrow, by our tests."], "structure": {"cell": {"a": 5.431, "c": 5.721}, "sites": [["Hf", "1a", 0, 0, 0], ["P", "2d", "1/3", "2/3", 0.275], ["O", "6i", 0.1788, 0.8212, 0.2051], ["F", "2d", "1/3", "2/3", 0.5456]], "relaxed_in": "r²SCAN+rVV10", "starting_structure": "a calculated one from the Open Quantum Materials Database"}, "values": {"sites": {"Hf": {"Vzz_1e21_V_per_m2": 8.22, "asymmetry": 0.0, "isotope": "177Hf", "quadrupole_coupling_size_MHz": 670, "highest_NQR_line_MHz": 143}, "P": {"Vzz_1e21_V_per_m2": 5.35, "asymmetry": 0.0}, "O": {"Vzz_1e21_V_per_m2": 9.71, "asymmetry": 0.15, "Vzz_axis": "towards a neighbouring P", "isotope": "17O", "quadrupole_coupling_size_MHz": 6.01, "highest_NQR_line_MHz": 1.79}, "F": {"Vzz_1e21_V_per_m2": 17.1, "asymmetry": 0.0}}}, "ground_state": {"method": "r²SCAN+rVV10", "program": "dft", "energy_above_hull_meV_per_atom": 0, "magnetic_order": "none"}, "notes_on_the_results": {"notes": ["Among the atoms of O, Vzz lies along 3 different directions.", "By Löwdin's projections, O's p orbital along the axis of Vzz holds 1.55 electrons, and the two across it 1.77 each on average. These counts move charge from anions to cations, so they compare only between sites with like neighbours, and to about 0.03 electron. In our tests such counts followed large changes of a gradient, but not always those of about 10%."]}, "run_times": {"this_property": ["r²SCAN+rVV10 single point with electric field gradients (11 atoms, 336 k-points): 11 s on 4 vCPUs (AMD EPYC).", "r²SCAN+rVV10 single point (11 atoms, 336 k-points): 13 s on 4 vCPUs (AMD EPYC).", "Together these used 96 vCPU-seconds."]}}